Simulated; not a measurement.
{"material": "amorphous Si₉₄B₆ oxide", "family": "silicate glasses and oxynitrides", "design": {"base": "Si", "second": "B", "second_percent": 6, "third": null, "third_percent": 0, "fourth": null, "fourth_percent": 0, "nitrogen": 0}, "nominal_atomic_percent": {"B": 2.02, "O": 66.33, "Si": 31.65}, "method": "One cell of this glass, which learned potentials quenched from the melt and DFT then relaxed. One cell's values scatter about the glass's. Springs kept the hot anions from pairing. So fast a quench leaves more disorder than a real glass has, and the composition may really crystallise or unmix. VASP then calculated the cells in r²SCAN+rVV10 at one k-point, without spin. A cell counts as relaxed if no force is over 0.15 eV/Å. A learned potential proposes how the ions follow a strain or a field, and directions in which it slides are pinned. That can leave one cell's modulus a fifth too high. The moduli are Voigt's averages, an upper bound. Neighbours are counted within 1.32 times the cation's usual distance to its three nearest anions, and their means are over the cations. The mean bond length averages each kind of bond's median. The formation energy is from the elements' crystals and molecules, whose runs had their own cutoff and k-meshes, with no correction. The electrons' responses are plain r²SCAN's. The spectrum is of independent electrons on a finer mesh, with the empty bands raised by HSE06's shift. Tauc's line is fitted where α is 30,000 to 200,000 per cm, and no gap is given where it ends well below the cells' lowest transitions. The index is at 633 nm, from ε∞ in a finite field, with that spectrum's dispersion.", "check_against_measurements": {"summary": "Against measurements on dense films and bulk glasses of oxides and oxynitrides, this method's mean error, and its root-mean-square error in a change, were: density 1% low and 5% (45 cases); Young's modulus 18% low and 21% (29 cases); index 1% high and 3% (34 cases); dielectric constant κ 3% low and 37% (76 cases); Tauc gap 13% low and 23% (31 cases, and 1 with no value). Over amorphous materials of all sorts, they were 1% high and 2% for 50 bond lengths, and 1% high and 13% for 53 coordination numbers. No formation energy or thermal conductivity was compared.", "properties": {"density": {"bar": "met", "least_change_taken_as_resolved": "12%"}, "Young's modulus": {"bar": "missed, with an error in a change of 21% (23% among films), against a bar of 11% and 64% for predicting no change", "least_change_taken_as_resolved": "26%"}, "refractive index": {"bar": "missed, with an error in a change of 4.1% among films, against a bar of 3.5% and 19% for predicting no change", "least_change_taken_as_resolved": "7%"}, "dielectric constant κ": {"bar": "missed, with an error in a change of 37% (45% among films), against a bar of 15% and 90% for predicting no change", "least_change_taken_as_resolved": "57%"}, "Tauc gap": {"bar": "missed, with an error in a change of 23%, against a bar of 9% and 39% for predicting no change", "least_change_taken_as_resolved": "26%"}, "mean bond length": {"bar": "missed, with an error in a change of 2.7% among films, against a bar of 2% and 22% for predicting no change", "least_change_taken_as_resolved": "4%"}, "mean coordination number": {"bar": "missed, with an error in a change of 13% (15% among films), against a bar of 10% and 69% for predicting no change", "least_change_taken_as_resolved": "17%"}}}, "atoms_in_the_cell": {"B": 2, "O": 67, "Si": 32}, "density_g_per_cm3": 2.296, "youngs_modulus_gpa": 72.169, "mean_coordination": 3.941, "mean_bond_length_angstrom": 1.61, "formation_energy_ev_per_atom": -2.947, "static_dielectric_constant": 3.848, "refractive_index": 1.477, "tauc_gap_ev": 8.157, "bulk_modulus_gpa": 48.706, "shear_modulus_gpa": 28.798, "electronic_dielectric_constant": 2.161, "hse06_gap_between_levels_at_gamma_ev": 7.31, "failures": [], "structure_from_the_learned_potential": {"cubic_cell_side_angstrom": 11.317, "positions_angstrom": {"B": [[11.021, 10.599, 1.869], [3.146, 1.97, 4.713]], "O": [[10.817, 8.279, 7.521], [0.879, 0.61, 9.703], [10.441, 1.754, 8.12], [4.04, 8.07, 11.281], [8.764, 7.629, 5.951], [10.193, 9.581, 1.497], [7.348, 10.333, 9.759], [11.152, 6.936, 5.19], [3.142, 2.919, 1.687], [3.519, 5.466, 1.739], [3.641, 0.782, 5.114], [0.573, 2.983, 1.815], [6.426, 3.45, 5.438], [1.331, 3.017, 8.662], [10.178, 5.081, 3.441], [6.099, 3.408, 9.468], [8.328, 3.229, 3.652], [4.962, 5.745, 10.177], [8.928, 7.338, 0.734], [1.356, 10.777, 5.418], [7.334, 1.099, 4.861], [10.542, 0.846, 5.523], [2.032, 1.982, 3.896], [3.595, 3.057, 9.962], [5.421, 3.917, 0.572], [5.839, 10.034, 0.513], [3.09, 4.852, 7.962], [5.428, 5.964, 7.29], [6.252, 7.958, 9.797], [6.359, 7.305, 1.068], [7.726, 9.154, 2.207], [8.879, 8.193, 9.306], [9.797, 7.645, 3.155], [4.535, 1.446, 8.217], [5.148, 8.89, 2.748], [8.886, 2.739, 6.212], [3.706, 7.403, 8.834], [7.437, 5.342, 10.918], [1.537, 7.334, 0.257], [10.446, 9.516, 5.229], [7.548, 9.874, 5.234], [11.224, 5.172, 0.407], [3.27, 7.156, 3.598], [9.437, 3.559, 1.341], [11.015, 9.57, 9.891], [5.245, 3.621, 3.013], [6.145, 7.685, 5.336], [0.936, 6.614, 2.771], [7.842, 5.43, 2.215], [5.919, 11.174, 6.805], [2.647, 9.074, 1.938], [10.915, 2.741, 10.615], [0.34, 11.184, 0.807], [5.002, 5.456, 4.671], [3.434, 9.558, 4.51], [11.195, 11.018, 3.165], [1.899, 5.129, 10.183], [3.799, 3.098, 5.116], [3.408, 10.499, 7.057], [4.855, 10.367, 9.216], [3.543, 6.969, 6.259], [5.599, 1.086, 10.581], [2.114, 9.821, 10.792], [2.039, 4.513, 3.532], [8.506, 0.28, 7.063], [11.169, 6.883, 9.681], [7.059, 8.812, 7.537]], "Si": [[4.333, 4.023, 1.733], [0.789, 6.143, 10.774], [4.784, 7.345, 10.051], [4.665, 11.186, 7.81], [7.767, 2.656, 5.036], [2.941, 10.698, 5.514], [5.91, 10.804, 10.404], [5.083, 6.578, 5.79], [2.498, 3.995, 9.203], [1.893, 3.093, 2.721], [10.486, 8.243, 9.113], [10.904, 3.594, 0.675], [2.438, 5.961, 2.9], [10.325, 8.092, 5.987], [9.158, 8.444, 1.922], [7.653, 6.329, 0.877], [10.876, 6.532, 3.631], [7.389, 8.466, 5.999], [6.03, 4.605, 10.566], [8.948, 4.334, 2.68], [0.213, 2.027, 9.284], [3.843, 6.253, 7.707], [3.619, 8.679, 3.191], [7.42, 8.834, 9.097], [6.247, 8.862, 1.588], [4.957, 2.229, 9.573], [11.198, 10.873, 4.794], [9.649, 1.406, 6.763], [7.302, 11.27, 6.002], [0.708, 10.614, 10.625], [5.119, 3.865, 4.596], [2.568, 8.575, 0.391]]}}, "structure_relaxed_by_dft": {"cubic_cell_side_angstrom": 11.294, "positions_angstrom": {"B": [[11.011, 10.589, 1.864], [3.127, 1.958, 4.707]], "O": [[10.811, 8.269, 7.505], [0.898, 0.618, 9.672], [10.417, 1.738, 8.106], [4.042, 8.055, 11.28], [8.756, 7.603, 5.935], [10.209, 9.547, 1.498], [7.339, 10.321, 9.733], [11.151, 6.913, 5.184], [3.135, 2.901, 1.655], [3.529, 5.447, 1.723], [3.629, 0.774, 5.118], [0.561, 2.968, 1.802], [6.39, 3.45, 5.451], [1.323, 3.025, 8.639], [10.164, 5.055, 3.439], [6.093, 3.41, 9.424], [8.291, 3.235, 3.662], [4.955, 5.732, 10.162], [8.925, 7.323, 0.728], [1.346, 10.757, 5.403], [7.298, 1.101, 4.854], [10.501, 0.85, 5.505], [2.025, 1.962, 3.871], [3.591, 3.062, 9.936], [5.433, 3.896, 0.567], [5.838, 10.022, 0.519], [3.07, 4.862, 7.939], [5.409, 5.958, 7.274], [6.243, 7.945, 9.776], [6.352, 7.297, 1.064], [7.727, 9.142, 2.204], [8.868, 8.182, 9.289], [9.778, 7.618, 3.156], [4.526, 1.442, 8.191], [5.144, 8.879, 2.752], [8.847, 2.736, 6.219], [3.695, 7.405, 8.826], [7.435, 5.335, 10.891], [1.537, 7.325, 0.274], [10.425, 9.494, 5.21], [7.531, 9.847, 5.205], [11.192, 5.165, 0.418], [3.271, 7.136, 3.582], [9.4, 3.548, 1.34], [11.002, 9.562, 9.871], [5.22, 3.58, 3.014], [6.142, 7.656, 5.307], [0.939, 6.591, 2.758], [7.821, 5.429, 2.221], [5.888, 11.123, 6.78], [2.638, 9.069, 1.949], [10.881, 2.735, 10.587], [0.35, 11.178, 0.8], [4.968, 5.44, 4.653], [3.436, 9.525, 4.525], [11.166, 11.018, 3.158], [1.898, 5.121, 10.181], [3.766, 3.093, 5.122], [3.377, 10.468, 7.065], [4.845, 10.343, 9.208], [3.532, 6.982, 6.238], [5.588, 1.097, 10.558], [2.127, 9.808, 10.769], [2.047, 4.49, 3.508], [8.474, 0.268, 7.048], [11.152, 6.872, 9.666], [7.046, 8.792, 7.514]], "Si": [[4.335, 3.997, 1.718], [0.787, 6.137, 10.765], [4.777, 7.334, 10.042], [4.645, 11.153, 7.8], [7.729, 2.657, 5.043], [2.929, 10.667, 5.517], [5.904, 10.793, 10.388], [5.068, 6.564, 5.769], [2.491, 4.001, 9.182], [1.888, 3.07, 2.696], [10.474, 8.234, 9.096], [10.866, 3.585, 0.671], [2.443, 5.94, 2.88], [10.317, 8.073, 5.974], [9.158, 8.428, 1.918], [7.645, 6.321, 0.874], [10.862, 6.509, 3.625], [7.381, 8.44, 5.978], [6.032, 4.595, 10.536], [8.92, 4.325, 2.682], [0.215, 2.027, 9.261], [3.824, 6.263, 7.69], [3.615, 8.665, 3.194], [7.41, 8.819, 9.074], [6.242, 8.853, 1.593], [4.95, 2.232, 9.541], [11.168, 10.858, 4.779], [9.615, 1.4, 6.755], [7.272, 11.237, 5.983], [0.724, 10.605, 10.599], [5.087, 3.848, 4.594], [2.568, 8.566, 0.402]]}}, "run_times": ["melt and quench on the learned potential PET-MAD-S 1.6, 6 runs (101 atoms): 6,610 to 9,599 s each on 4 vCPUs (AMD EPYC).", "r²SCAN+rVV10 relaxation in VASP, 6 runs (101 atoms): 222 to 418 s each on 16 vCPUs (AMD EPYC, Intel Xeon).", "r²SCAN response to a field in VASP, 4 runs (101 atoms): 760 to 2,223 s each on 16 vCPUs (AMD EPYC, Intel Xeon).", "r²SCAN response to a field in VASP (again, by damped steps, as the Born charges had missed their sum rule), 2 runs (101 atoms): 896 to 1,574 s each on 16 vCPUs (AMD EPYC, Intel Xeon).", "r²SCAN+rVV10 force constants in VASP, 4 runs (101 atoms): 462 to 653 s each on 16 vCPUs (Intel Xeon).", "r²SCAN+rVV10 elastic constants in VASP, 5 runs (101 atoms): 602 to 903 s each on 16 vCPUs (AMD EPYC, Intel Xeon).", "HSE06 levels in VASP, 4 runs (101 atoms): 121 to 210 s each on 16 vCPUs (AMD EPYC, Intel Xeon).", "r²SCAN optical spectrum in VASP, 4 runs (101 atoms): 443 to 631 s each on 16 vCPUs (AMD EPYC, Intel Xeon).", "r²SCAN+rVV10 elastic constants in VASP, with no result: 966 s on 16 vCPUs (AMD EPYC)."]}